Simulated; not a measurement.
{"formula": "Sr2IrPdGa4", "space_group": "Amm2", "property": "electric field gradients and quadrupole couplings", "method": {"name": "r²SCAN", "program": "our DFT code", "known_error": "These runs use's own PAW data, which differ from the ground state's."}, "notes": ["The gradients are for atoms at rest. Vzz is the tensor's principal value of largest size. A coupling is the size of eQVzz/h, for the isotope's tabulated quadrupole moment Q (Stone, IAEA, INDC(NDS)-0833, 2021). A site's number counts its element's sites in the structure's order.", "Spin–orbit coupling is left out, which can move the gradients at and beside Ir. In our tests it moved some heavy elements' by next to nothing, and Bi's in Bi₂Se₃ by over half."], "caution": "Some of these results are doubtful; see the notes after them.", "values": {"sites": {"Sr1": {"Vzz_1e21_V_per_m2": -8.59, "asymmetry": 0.69, "isotope": "87Sr", "quadrupole_coupling_size_MHz": 63.3, "highest_NQR_line_MHz": 10.1}, "Sr2": {"Vzz_1e21_V_per_m2": -5.17, "asymmetry": 0.98, "isotope": "87Sr", "quadrupole_coupling_size_MHz": 38.2, "highest_NQR_line_MHz": 5.83}, "Ir": {"Vzz_1e21_V_per_m2": 20.1, "asymmetry": 0.22, "Vzz_axis": "along c", "isotope": "191Ir", "quadrupole_coupling_size_MHz": 397, "highest_NQR_line_MHz": 200}, "Pd": {"Vzz_1e21_V_per_m2": 6.72, "asymmetry": 0.25, "isotope": "105Pd", "quadrupole_coupling_size_MHz": 107, "highest_NQR_line_MHz": 31.8}, "Ga1": {"Vzz_1e21_V_per_m2": 9.36, "asymmetry": 0.48, "isotope": "69Ga", "quadrupole_coupling_size_MHz": 38.7, "highest_NQR_line_MHz": 20.1}, "Ga2": {"Vzz_1e21_V_per_m2": 7.44, "asymmetry": 0.54, "isotope": "69Ga", "quadrupole_coupling_size_MHz": 30.8, "highest_NQR_line_MHz": 16.1}}}, "structure": {"cell": {"a": 7.347, "b": 4.187, "c": 11.235}, "sites": [["Sr", "2a", 0, 0, 0], ["Sr", "2b", 0.5, 0, 0.1069], ["Ir", "2a", 0, 0, 0.2714], ["Pd", "2b", 0.5, 0, 0.8349], ["Ga", "4c", 0.1882, 0, 0.7268], ["Ga", "4c", 0.3039, 0, 0.3817]], "relaxed_in": "r²SCAN", "starting_structure": "a calculated one from the Open Quantum Materials Database"}, "ground_state": {"method": "r²SCAN", "program": "our DFT code", "energy_above_hull_meV_per_atom": 37, "magnetic_order": "none"}, "notes_on_the_results": {"notes": ["By Löwdin's projections in our DFT code, Ir's d orbitals hold 8.15 electrons, and dxy + dx²−y² − (dxz + dyz)/2 − dz² is −0.13, with z along the axis of Vzz. These counts move charge from anions to cations, so they compare only between sites with like neighbours, and to about 0.03 electron. A positive imbalance makes Vzz more positive, but uneven p orbitals, which aren't counted, often outweigh it.", "The gradient at Pd is what is left of large parts that cancel. In our repeats of gradients over 0.3 × 10²¹ V/m² that passed our other checks, our DFT code's and VASP's sizes differed by over a quarter at 3 of 36 sites of Pd.", "The gradient at Ir is less sure than the known error says.", "At Sr1, Sr2, Pd, Ga1 and Ga2, a coarser mesh of k-points may change the gradient by up to a quarter, or by 0.04 × 10²¹ V/m² where it is small.", "Where the asymmetry is near 1, Vzz's sign and axis say little."]}, "run_times": {"this_property": ["Our DFT code, r²SCAN single point with electric field gradients (8 atoms, 2,240 k-points): 2.3 min on 4 vCPUs (Intel Xeon).", "Our DFT code, r²SCAN single point with electric field gradients on a coarser k-mesh as a check (8 atoms, 1,080 k-points): 90 s on 4 vCPUs (Intel Xeon).", "Our DFT code, r²SCAN single point (8 atoms, 540 k-points): 58 s on 4 vCPUs (AMD EPYC).", "Together these used 19 vCPU-minutes."]}}